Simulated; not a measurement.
{"material": "amorphous SiO₂/largely crystalline HfO₂ with an oxide layer of 75% La and 25% Ac", "family": "dipole layers between amorphous silica and largely crystalline hafnia", "design": {"dopant": "Ac", "codopant": "La", "share": 75}, "added_cations_1e14_per_cm2": {"Ac": 1.81, "La": 5.44}, "method": "Learned potentials made this structure. NEP89 quenched the two films, and PET-MAD relaxed them, and then, with every mass set to 25 u, melted the middle of the stack at 5000 K, held it at 3200 K for 4.5 ps, cooled it to 1400 K in 9 ps and then to 100 K, and relaxed it. r²SCAN at 500 eV (PAW, Γ point, dipole correction) then relaxed it for up to 12 steps, towards 0.12 eV/Å. Atoms tagged 0 stayed where the potentials put them, and those tagged 2 moved as one body. The undoped stacks' and crystalline oxides' values were calculated beforehand in the DFT code, with the same PAW files. A threshold shift is the vacuum step of a blank, which is the same stack with a layer of HfO₂, less this stack's.", "check_against_measurements": "This method missed its check: for six elements, differences between mean shifts were 0.32 V off, where 0.25 was allowed and predicting no change gives 0.44. That supports a large change's direction, and not its size. The other quantities are unchecked. No measured shift was compared for Ac.", "limits": "There is no silicon channel, gate metal or fixed charge, and the layer was put at the interface by hand. The potentials have no explicit long-range electrostatics. PET-MAD's energies favour large dipoles more than r²SCAN's do, so it probably exaggerates differences between layers. The slab's free faces can set its gap. The melt's height is fixed by an assumed volume for each oxide, which the added thickness mostly repeats.", "note": "This is one small glass. Its step scatters from glass to glass by 0.6 to 1.2 V, depending on the layer, so only the mean of many is a prediction. A state's shares are as the DFT code divides it among the atoms, and another division would give other shares.", "zero_of_the_shifts": "The blank only adds HfO₂ to HfO₂, which should shift nothing, yet its vacuum step lies 0.26 ± 0.05 V from that of the stack with no layer, for an unknown cause. So the zero of these shifts is unsure by about that much, and those from the blank were mostly more negative than the measured ones.", "threshold_shift_of_all_cells_V": {"mean": -0.598, "standard_error": 0.068, "cells": 128, "mean_from_the_stack_with_no_layer": -0.333}, "r2SCAN": {"vacuum_step_hafnia_less_silica_eV": -1.075, "slab_gap_eV": 3.716, "highest_filled_state_shares": {"Si": 0.0, "O": 0.95, "Hf": 0.05, "La": 0.0, "Ac": 0.0}, "lowest_empty_state_shares": {"Si": 0.0, "O": 0.05, "Hf": 0.0, "La": 0.94, "Ac": 0.0}, "threshold_shift_V": -0.857, "largest_force_left_eV_per_angstrom": 0.202, "dopants": {"Ac": {"effective_coordination_number": 7.84, "oxygen_bond_angstrom": 2.694, "share_of_its_oxygens_on_Si": 0.47, "share_of_its_oxygens_on_Hf": 0.82}, "La": {"effective_coordination_number": 5.15, "oxygen_bond_angstrom": 2.415, "share_of_its_oxygens_on_Si": 0.59, "share_of_its_oxygens_on_Hf": 0.52}}, "Si_O_Si_bridges": 38, "oxygens_on_one_Si": 20, "O_O_bonds": 0}, "structure_from_the_learned_potentials": {"cell_angstrom": [10.5, 10.5, 30.0], "elements": "Si O O O O Si Si O O O Si O Si O O Si Si O Si Si O O O O O O O Si O O Si O O O O O O O Si O Si Si O O Si O Si O O O O Si O O O O Si O O O Si O O Si O O Si O O Si Si Si O Hf Hf O O O O O O O O Hf O Hf O O O O O Hf O Hf O Hf O O O O O Hf Hf O O Hf Hf O O O O O Hf Hf O O O O Hf Hf O O O O Hf Hf O O O O Hf Hf O O Hf Hf O Hf Hf O O O Hf O O La La Ac La Ac La O O O O La O O O O O O O La", "tags": "00000101101101110010101010110010110000110110010101101101111000011010010022122212111111222121212112212111221211122211112212211211122222211221221111111111111111111111", "positions_angstrom": [[2.89, 8.423, 5.983], [7.888, 6.806, 6.331], [8.286, 2.009, 7.31], [9.665, 8.575, 5.835], [4.387, 8.602, 5.408], [6.926, 3.37, 15.866], [6.776, 9.222, 8.864], [4.31, 3.86, 9.684], [8.82, 7.025, 16.736], [8.072, 8.752, 8.001], [0.398, 2.536, 17.19], [9.82, 8.382, 12.833], [1.938, 3.24, 7.05], [6.842, 10.334, 9.968], [4.642, 6.646, 14.81], [8.882, 5.201, 10.067], [1.843, 8.073, 8.524], [3.144, 2.26, 6.57], [3.757, 7.931, 15.212], [1.388, 6.0, 6.525], [5.898, 2.102, 10.791], [4.971, 0.527, 5.818], [1.167, 2.817, 13.364], [1.742, 9.541, 5.626], [9.688, 6.185, 11.117], [8.966, 5.626, 8.519], [7.594, 7.764, 11.69], [8.955, 7.102, 12.306], [0.643, 9.047, 7.983], [0.4, 2.81, 6.746], [9.763, 2.037, 10.198], [2.182, 4.626, 6.287], [5.253, 6.478, 11.795], [2.426, 7.768, 16.159], [7.006, 9.18, 5.573], [5.868, 2.868, 6.262], [1.496, 6.551, 8.056], [10.315, 5.756, 6.227], [1.653, 1.892, 12.143], [7.32, 5.441, 10.568], [8.16, 8.385, 6.406], [6.923, 0.909, 11.158], [6.879, 0.328, 12.652], [10.125, 0.452, 6.355], [8.85, 5.644, 6.896], [9.47, 3.646, 10.127], [0.329, 9.528, 6.445], [2.106, 8.141, 10.093], [4.987, 1.571, 8.322], [8.457, 1.418, 10.954], [2.168, 0.414, 12.6], [9.874, 1.693, 7.327], [0.272, 1.524, 11.359], [6.211, 7.826, 9.581], [2.157, 7.042, 5.548], [3.078, 8.651, 13.807], [6.499, 6.88, 10.842], [2.216, 5.028, 10.84], [0.804, 9.893, 14.626], [5.635, 9.435, 7.738], [4.702, 1.822, 6.729], [6.578, 3.609, 8.624], [3.113, 8.473, 7.6], [2.29, 10.135, 14.018], [10.302, 1.06, 17.044], [1.97, 3.516, 8.635], [2.735, 3.772, 10.043], [10.328, 1.296, 8.812], [8.047, 4.34, 6.432], [5.424, 2.757, 9.376], [7.188, 3.207, 7.154], [5.518, 9.542, 6.124], [3.598, 2.092, 22.765], [0.097, 0.622, 24.158], [3.662, 7.4, 20.52], [7.094, 2.092, 22.769], [5.343, 4.579, 24.534], [5.349, 7.02, 24.585], [4.986, 5.844, 20.071], [5.35, 9.829, 24.531], [0.739, 5.759, 16.522], [7.74, 5.119, 18.777], [8.997, 8.533, 20.951], [3.086, 1.189, 20.682], [0.081, 3.305, 18.592], [0.296, 4.37, 20.336], [0.095, 4.62, 22.577], [0.092, 7.343, 22.772], [0.103, 9.871, 22.573], [3.487, 2.354, 19.044], [1.85, 9.826, 24.529], [9.278, 5.273, 17.362], [3.595, 4.62, 22.579], [3.743, 4.254, 19.979], [0.096, 2.094, 22.771], [5.574, 1.658, 18.605], [1.875, 8.355, 20.947], [3.596, 7.341, 22.775], [8.844, 4.579, 24.533], [8.988, 3.671, 20.907], [7.1, 7.339, 22.766], [1.157, 4.357, 14.695], [1.757, 6.613, 18.11], [2.238, 5.713, 20.129], [1.85, 1.768, 24.581], [3.598, 0.622, 24.156], [3.682, 3.394, 16.785], [8.842, 7.024, 24.592], [7.344, 2.194, 16.912], [3.239, 0.438, 15.004], [10.472, 5.878, 19.048], [3.602, 9.866, 22.574], [7.096, 5.873, 24.162], [8.844, 3.209, 23.06], [5.206, 3.192, 21.01], [5.3, 8.396, 20.968], [4.671, 1.587, 16.771], [5.472, 3.764, 18.587], [7.095, 0.624, 24.16], [8.845, 8.459, 23.057], [6.552, 10.394, 17.92], [1.843, 4.576, 24.533], [8.85, 9.832, 24.525], [4.754, 8.96, 15.977], [8.401, 0.416, 17.243], [1.845, 8.457, 23.057], [7.242, 1.962, 19.696], [1.589, 0.304, 19.829], [1.962, 2.308, 16.888], [5.344, 1.772, 24.587], [5.345, 3.211, 23.06], [5.349, 8.457, 23.058], [1.84, 7.018, 24.587], [7.096, 9.869, 22.576], [0.091, 5.872, 24.163], [7.072, 3.871, 20.24], [1.971, 3.156, 20.915], [1.847, 3.21, 23.057], [3.593, 5.871, 24.164], [3.531, 7.747, 18.579], [8.844, 1.772, 24.587], [7.097, 4.617, 22.578], [0.165, 9.256, 20.074], [0.871, 8.451, 18.328], [10.25, 3.519, 16.043], [2.624, 6.905, 11.861], [6.281, 5.363, 13.76], [2.613, 10.167, 17.397], [5.724, 0.416, 14.986], [5.721, 6.176, 17.712], [9.291, 0.126, 13.326], [6.739, 2.776, 14.376], [2.657, 2.469, 11.041], [9.142, 10.104, 18.92], [1.094, 6.055, 13.732], [10.433, 7.614, 15.171], [7.86, 4.688, 15.925], [3.289, 5.024, 17.917], [8.22, 10.251, 15.341], [4.663, 0.331, 19.866], [3.008, 4.13, 15.095], [5.489, 4.208, 16.05], [8.475, 6.216, 13.577], [7.114, 9.728, 20.222]]}, "structure_after_r2SCAN": {"cell_angstrom": [10.5, 10.5, 30.0], "elements": "Si O O O O Si Si O O O Si O Si O O Si Si O Si Si O O O O O O O Si O O Si O O O O O O O Si O Si Si O O Si O Si O O O O Si O O O O Si O O O Si O O Si O O Si O O Si Si Si O Hf Hf O O O O O O O O Hf O Hf O O O O O Hf O Hf O Hf O O O O O Hf Hf O O Hf Hf O O O O O Hf Hf O O O O Hf Hf O O O O Hf Hf O O O O Hf Hf O O Hf Hf O Hf Hf O O O Hf O O La La Ac La Ac La O O O O La O O O O O O O La", "tags": "00000101101101110010101010110010110000110110010101101101111000011010010022122212111111222121212112212111221211122211112212211211122222211221221111111111111111111111", "positions_angstrom": [[2.89, 8.423, 5.983], [7.888, 6.806, 6.331], [8.286, 2.009, 7.31], [9.665, 8.575, 5.835], [4.387, 8.602, 5.408], [7.733, 3.356, 15.548], [6.776, 9.222, 8.864], [4.383, 3.898, 9.635], [9.515, 6.975, 16.659], [8.072, 8.752, 8.001], [1.045, 2.595, 16.971], [9.951, 8.15, 12.887], [1.938, 3.24, 7.05], [6.866, 10.37, 9.926], [5.194, 6.593, 14.695], [8.919, 5.172, 10.059], [1.843, 8.073, 8.524], [3.144, 2.26, 6.57], [4.332, 7.9, 14.989], [1.388, 6.0, 6.525], [6.028, 2.13, 10.797], [4.971, 0.527, 5.818], [1.663, 2.744, 13.307], [1.742, 9.541, 5.626], [9.744, 6.114, 11.102], [8.966, 5.626, 8.519], [7.71, 7.758, 11.627], [8.982, 6.972, 12.312], [0.643, 9.047, 7.983], [0.4, 2.81, 6.746], [9.868, 2.047, 10.208], [2.182, 4.626, 6.287], [5.286, 6.457, 11.683], [3.022, 7.769, 15.963], [7.006, 9.18, 5.573], [5.868, 2.868, 6.262], [1.496, 6.551, 8.056], [10.315, 5.756, 6.227], [1.933, 1.829, 12.031], [7.352, 5.425, 10.551], [8.16, 8.385, 6.406], [7.054, 0.903, 11.137], [7.051, 0.283, 12.607], [10.125, 0.452, 6.355], [8.85, 5.644, 6.896], [9.486, 3.621, 10.106], [0.329, 9.528, 6.445], [2.106, 8.178, 10.081], [4.987, 1.571, 8.322], [8.613, 1.33, 10.939], [2.457, 0.319, 12.369], [9.874, 1.693, 7.327], [0.444, 1.612, 11.353], [6.233, 7.839, 9.571], [2.157, 7.042, 5.548], [3.584, 8.608, 13.6], [6.571, 6.894, 10.815], [2.3, 4.95, 10.866], [1.302, 9.809, 14.41], [5.635, 9.435, 7.738], [4.702, 1.822, 6.729], [6.578, 3.609, 8.624], [3.113, 8.473, 7.6], [2.781, 10.097, 13.801], [11.025, 1.1, 16.842], [1.97, 3.516, 8.635], [2.814, 3.754, 9.994], [10.328, 1.296, 8.812], [8.047, 4.34, 6.432], [5.46, 2.739, 9.382], [7.188, 3.207, 7.154], [5.518, 9.542, 6.124], [4.465, 2.126, 22.521], [0.964, 0.656, 23.914], [4.525, 7.436, 20.249], [7.961, 2.125, 22.526], [6.21, 4.613, 24.291], [6.216, 7.054, 24.342], [5.824, 5.896, 19.756], [6.217, 9.862, 24.287], [1.498, 5.691, 16.385], [8.599, 5.19, 18.745], [9.838, 8.571, 20.731], [3.91, 1.25, 20.433], [0.794, 3.369, 18.38], [1.142, 4.395, 20.156], [0.962, 4.654, 22.334], [0.959, 7.377, 22.529], [0.97, 9.905, 22.33], [4.282, 2.401, 18.771], [2.717, 9.86, 24.285], [10.088, 5.229, 17.295], [4.462, 4.654, 22.335], [4.612, 4.306, 19.675], [0.963, 2.128, 22.528], [6.344, 1.685, 18.313], [2.704, 8.362, 20.706], [4.463, 7.375, 22.531], [9.711, 4.613, 24.289], [9.847, 3.61, 20.701], [7.967, 7.373, 22.522], [1.82, 4.309, 14.605], [2.572, 6.629, 17.907], [3.109, 5.738, 19.882], [2.717, 1.801, 24.337], [4.466, 0.655, 23.912], [4.398, 3.419, 16.468], [9.709, 7.058, 24.349], [7.948, 2.048, 16.496], [3.76, 0.437, 14.721], [11.308, 5.921, 18.924], [4.469, 9.9, 22.33], [7.963, 5.907, 23.918], [9.711, 3.243, 22.816], [6.056, 3.218, 20.743], [6.155, 8.434, 20.726], [5.263, 1.542, 16.56], [6.332, 3.776, 18.288], [7.962, 0.658, 23.916], [9.712, 8.493, 22.814], [7.277, 10.368, 17.661], [2.71, 4.61, 24.29], [9.717, 9.866, 24.282], [5.31, 8.963, 15.736], [9.131, 0.39, 17.02], [2.712, 8.491, 22.813], [8.099, 1.946, 19.317], [2.419, 0.326, 19.594], [2.591, 2.544, 16.534], [6.211, 1.806, 24.344], [6.212, 3.245, 22.816], [6.216, 8.491, 22.815], [2.707, 7.052, 24.343], [7.964, 9.903, 22.333], [0.958, 5.906, 23.919], [7.941, 3.828, 20.013], [2.819, 3.192, 20.673], [2.714, 3.243, 22.814], [4.46, 5.905, 23.921], [4.282, 7.834, 18.34], [9.711, 1.806, 24.343], [7.964, 4.651, 22.334], [0.991, 9.263, 19.845], [1.62, 8.444, 18.105], [10.795, 3.559, 15.874], [2.816, 6.9, 11.748], [6.292, 4.975, 13.377], [3.308, 10.165, 17.179], [6.344, 0.315, 14.909], [6.686, 6.092, 17.331], [9.684, -0.046, 13.097], [7.748, 2.927, 14.011], [2.862, 2.369, 10.857], [9.922, 10.054, 18.648], [1.528, 5.973, 13.638], [11.067, 7.622, 15.116], [8.473, 4.634, 16.155], [4.11, 5.044, 17.621], [8.876, 10.132, 15.168], [5.502, 0.41, 19.665], [3.762, 4.135, 14.711], [6.196, 4.028, 15.643], [8.35, 6.013, 13.426], [7.936, 9.786, 19.988]]}, "run_times": ["melt and quench of 2 cells with the learned potential PET-MAD, 64 runs (164 atoms): 1,995 to 6,386 s each on 4 vCPUs (AMD EPYC, Intel Xeon).", "r²SCAN relaxation, 128 runs (164 atoms): 280 to 3,078 s each on 16 vCPUs (AMD EPYC, Intel Xeon).", "HSE06 single point, 4 runs (164 atoms): 790 to 1,304 s each on 16 vCPUs (AMD EPYC, Intel Xeon)."]}